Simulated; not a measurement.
{"formula": "Bi2O3", "space_group": "Pbcn", "property": "Seebeck coefficient against doping and temperature", "of": {"carriers": "holes"}, "method": {"name": "Boltzmann equation at a constant relaxation time, on HSE06's bands with spin–orbit coupling, as our own script fitted them to its levels and r²SCAN's", "program": "The DFT code and BoltzTraP2 26.3.1", "known_error": "In our only tests with gaps over 1 eV in r²SCAN, on three oxides and TiCoSb, whose gaps reach 2.2 eV, it fell short of all 14 measured coefficients, typically by a third. Our checks add no k-points between the lines that a note describes, so a value can occasionally be off by several times what they show, above all where many bands cross near an edge, as in a supercell."}, "notes": ["Each mass is that of one parabolic band with as many holes and the same conductivity or Seebeck coefficient.", "The values without an axis are for grains of all orientations side by side.", "While one sign of carrier conducts, the coefficient depends on how the relaxation time changes with energy, and not on its length. The second set of values has scattering in proportion to the density of states, which in doped crystals missed measurements by more, nearly always falling short, and sometimes had the wrong sign.", "The highest power factor is sought among the dopings of 10¹⁷ to 10²¹ per cm³ that give the coefficient the carriers' own sign, and leave the Fermi level within 0.5 eV of the gap.", "Doping only moves the Fermi level in the static crystal's bands, which is crude at 10²¹ per cm³. Phonon drag and polarons are left out, and whether the crystal can be so doped or so heated isn't calculated.", "The remaining notes are on the crystal's structure and ground state.", "With spin–orbit coupling a gap in r²SCAN is usually too narrow, so it needn't be nearer the real one than the gap without."], "values": {"net_doping_per_cm3": [1e+18, 1e+19, 1e+20, 1e+21], "seebeck_coefficient_microvolt_per_K": {"300 K": [634, 436, 242, 73], "600 K": [710, 512, 314, 127], "900 K": [752, 554, 356, 164]}, "seebeck_coefficient_with_scattering_by_density_of_states_microvolt_per_K": {"300 K": [585, 388, 199, 39], "600 K": [664, 466, 270, 84], "900 K": [707, 509, 311, 119]}, "seebeck_coefficient_by_axis_microvolt_per_K": {"a": {"300 K": [628, 430, 237, 59], "600 K": [698, 499, 302, 112], "900 K": [741, 542, 344, 154]}, "b": {"300 K": [656, 458, 263, 95], "600 K": [734, 536, 338, 146], "900 K": [767, 569, 370, 172]}, "c": {"300 K": [636, 438, 245, 90], "600 K": [725, 527, 330, 146], "900 K": [768, 569, 372, 178]}}, "conductivity_over_relaxation_time_1e18_per_ohm_m_s": {"300 K": [0.019, 0.19, 1.8, 16], "600 K": [0.016, 0.16, 1.6, 14], "900 K": [0.013, 0.13, 1.3, 11]}, "conductivity_over_relaxation_time_by_axis_1e18_per_ohm_m_s": {"a": {"300 K": [0.036, 0.36, 3.5, 29], "600 K": [0.029, 0.29, 2.8, 23], "900 K": [0.022, 0.22, 2.2, 18]}, "b": {"300 K": [0.0073, 0.073, 0.74, 8.2], "600 K": [0.0076, 0.076, 0.76, 7.5], "900 K": [0.0068, 0.068, 0.68, 6.4]}, "c": {"300 K": [0.013, 0.13, 1.3, 12], "600 K": [0.012, 0.12, 1.2, 11], "900 K": [0.01, 0.1, 1.0, 9.6]}}, "fermi_level_below_the_valence_band_top_eV": {"300 K": [-0.13, -0.07, 0.0, 0.11], "600 K": [-0.31, -0.19, -0.07, 0.09], "900 K": [-0.52, -0.34, -0.16, 0.05]}, "conductivity_mass_in_electron_masses": {"300 K": [1.5, 1.5, 1.5, 1.7], "600 K": [1.8, 1.8, 1.8, 2.0], "900 K": [2.1, 2.1, 2.2, 2.5]}, "seebeck_mass_in_electron_masses": {"300 K": [3.0, 3.0, 3.0, 2.5], "600 K": [2.7, 2.7, 2.7, 2.4], "900 K": [2.5, 2.5, 2.5, 2.3]}, "highest_power_factor_over_relaxation_time_1e10_W_per_m_K2_s": {"300 K": 13, "600 K": 24, "900 K": 31}, "doping_at_that_power_factor_per_cm3": {"300 K": 3e+20, "600 K": 5e+20, "900 K": 8e+20}, "seebeck_coefficient_at_that_power_factor_microvolt_per_K": {"300 K": 155, "600 K": 174, "900 K": 182}, "gap_of_these_bands_eV": 2.87}, "structure": {"cell": {"a": 12.097, "b": 5.287, "c": 5.511}, "sites": [["Bi", "8d", 0.1248, 0.2052, 0.0533], ["O", "4c", 0, 0.9538, 0.25], ["O", "8d", 0.2006, 0.1166, 0.4098]], "relaxed_in": "r²SCAN", "starting_structure": "a calculated one from the Alexandria database"}, "ground_state": {"method": "r²SCAN", "program": "dft", "energy_above_hull_meV_per_atom": 6, "magnetic_order": "none"}, "notes_on_the_results": {"notes": ["The bands are r²SCAN's, corrected by a fit to HSE06's own levels at 36 k-points. Near the edges the fit misses a point that is left out of it by about 5 meV, on average.", "The bands have a gap of 2.87 eV, against a gap of 2.29 eV in r²SCAN with spin–orbit coupling.", "The sums count the calculated bands' states within 1.2 eV of the band edges, with BoltzTraP2's limit on the Fermi function's argument (fd._FD_XMAX) set to 60. For the second set, our script finds the mean squared velocity at each energy in bins of 0.005 meV, on up to eight randomly shifted k-meshes.", "BoltzTraP2 interpolated the bands from 406 k-points that symmetry leaves distinct, and misses further points near the edges by about 2 meV. The crystal's lattice planes lie up to 12.1 Å apart, so each k-point near a band edge was put on a line of 12 across the zone, at right angles to those planes. As a check, the sums were repeated with lines of half as many, and with a Fourier series that is smoother from one line to the next, each time with other random shifts. That changes the given tables of Seebeck coefficients and conductivities by 3% or less, with a coefficient's size taken as at least 86 μV/K and at most 500.", "The remaining notes are on the crystal's structure and ground state.", "The crystal lies 6 meV per atom above another structure of this formula, a measured one (COD 1526458) in space group P2_1/c.", "Without spin–orbit coupling, a wide gap in r²SCAN of an oxide of Bi is typically within about 10% of the measured edge of absorption."]}, "run_times": {"this_property": ["r²SCAN+SOC single point with band energies, 6 runs (20 atoms, 24 k-points): from 8 s (bands at 7 k-points) to 1.8 min (bands at 81 k-points) on 16 vCPUs, summing to 4.7 min.", "Gaussian-process model of a hybrid's correction to the bands, 3 runs: 2 to 3 s each on 4 vCPUs (Intel Xeon), summing to 7 s.", "HSE06+SOC single point with band energies, 3 runs (20 atoms, 12 k-points, light settings): from 1.9 min (bands at 9 k-points) to 2.4 min (bands at 12 k-points) on 32 vCPUs (Intel Xeon), summing to 6.2 min.", "r²SCAN+SOC single point with band energies, 3 runs (20 atoms, 24 k-points, bands at 80 k-points): 55 s to 2.6 min each on 16 vCPUs (Intel Xeon), summing to 6.0 min.", "BoltzTraP2, band interpolation and Boltzmann transport, 3 runs (20 atoms, 12 bands): from 10 s (406 irreducible k-points) to 12 s (352 irreducible k-points) on 4 vCPUs (AMD EPYC), summing to 33 s.", "Together these used 6.2 vCPU-hours."]}}